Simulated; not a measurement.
{"material": "amorphous Fe₇₀Co₂₀B₁₀", "nominal_atomic_percent": {"B": 10.0, "Co": 20.0, "Fe": 70.0}, "how_its_cells_were_made": "The learned potential PET-OMat-S 1.0 cooled 4 melts of about 100 atoms (starting temperature 2500 to 3000 K) at 68 to 83 K/ps, with its pressure corrected to DFT's, to 45% of their starting temperature, and then to 300 K in a few ps. VASP, in r²SCAN at one k-point, with collinear spin from a ferromagnetic start, then relaxed each glass's atoms and volume at 0 K. So fast a quench leaves more disorder than a real glass has, and the composition may really crystallise or unmix.", "cell": "Number 2 of 4. One cell's values scatter about the glass's.", "atoms_in_the_cell": {"B": 10, "Co": 20, "Fe": 70}, "structure": {"method": "A learned potential's quench, relaxed in r²SCAN by VASP.", "cubic_cell_side_angstrom": 10.366, "positions_angstrom": {"B": [[7.94, 8.72, 2.02], [8.12, 2.34, 4.8], [8.11, 8.79, 0.17], [5.82, 5.44, 0.69], [0.45, 3.06, 3.41], [4.86, 2.04, 7.93], [3.62, 2.26, 2.35], [4.6, 9.32, 8.04], [1.96, 5.16, 0.33], [1.02, 8.56, 6.75]], "Co": [[6.74, 3.84, 4.85], [9.27, 5.7, 1.45], [1.42, 0.98, 3.86], [4.88, 3.27, 3.59], [3.97, 4.93, 10.08], [5.54, 9.29, 4.84], [2.06, 9.19, 3.21], [6.27, 7.86, 2.93], [6.35, 9.55, 0.9], [0.53, 0.06, 1.63], [6.15, 6.02, 9.09], [7.32, 2.47, 2.69], [7.6, 4.43, 0.29], [4.84, 0.48, 6.46], [3.97, 7.37, 8.85], [7.73, 8.37, 5.11], [9.69, 9.23, 3.45], [1.46, 7.81, 4.79], [9.89, 7.34, 5.73], [6.89, 9.68, 7.06]], "Fe": [[2.53, 5.73, 3.85], [6.26, 6.55, 4.83], [0.77, 7.04, 2.7], [4.92, 7.37, 0.58], [0.86, 4.68, 2.08], [3.32, 0.65, 8.17], [6.16, 1.45, 4.63], [3.14, 3.09, 8.25], [8.22, 2.74, 9.01], [1.91, 5.29, 8.6], [2.05, 8.74, 0.74], [5.45, 3.55, 1.35], [5.08, 7.6, 6.74], [3.16, 4.15, 1.78], [8.24, 5.01, 8.26], [9.44, 1.35, 3.38], [3.86, 0.81, 4.13], [0.63, 2.88, 7.92], [2.99, 0.43, 1.75], [7.2, 10.13, 3.26], [6.79, 2.02, 6.96], [10.23, 9.33, 9.61], [5.78, 3.54, 9.0], [9.71, 8.17, 1.28], [9.19, 9.01, 7.3], [4.15, 5.27, 7.69], [4.33, 8.98, 2.33], [2.33, 1.6, 6.09], [2.2, 4.19, 6.28], [8.72, 7.05, 9.5], [8.39, 5.61, 5.38], [1.73, 3.24, 10.16], [9.4, 2.97, 1.34], [4.14, 9.7, 10.16], [1.86, 0.65, 9.98], [8.62, 7.0, 3.34], [0.06, 2.41, 5.43], [4.33, 5.22, 5.25], [2.2, 8.75, 8.55], [2.81, 6.62, 1.5], [2.4, 6.72, 6.56], [8.96, 3.94, 3.61], [8.64, 0.28, 1.25], [3.91, 7.64, 4.39], [6.89, 1.8, 0.37], [10.07, 1.56, 9.87], [6.39, 8.4, 9.08], [4.51, 2.95, 6.07], [1.47, 2.2, 1.8], [8.04, 0.02, 9.19], [0.95, 0.29, 7.69], [6.32, 4.94, 6.81], [0.0, 5.12, 6.97], [5.36, 1.06, 2.08], [0.29, 10.05, 5.44], [5.76, 0.6, 8.94], [10.14, 4.65, 9.77], [2.48, 3.25, 4.04], [7.25, 6.97, 0.99], [7.66, 7.13, 7.18], [0.27, 7.15, 8.11], [0.81, 6.82, 0.04], [2.92, 9.4, 6.11], [4.03, 2.06, 0.03], [4.8, 5.91, 2.62], [7.01, 5.08, 2.76], [8.27, 0.34, 5.33], [9.12, 1.19, 7.35], [0.4, 5.1, 4.59], [8.65, 3.51, 6.5]]}}, "density": {"method": "The volume that VASP's r²SCAN gave after the learned potential's quench.", "known_error": "Against 31 measured amorphous metals it was 3% high on average, and its root-mean-square error in a change was 9%.", "g_per_cm3": 7.75}}